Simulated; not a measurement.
{"formula": "Y2Zn15Al2", "space_group": "R-3m", "property": "plasma frequency and Fermi velocity", "method": {"name": "r²SCAN", "program": "The DFT code and BoltzTraP2 26.3.1", "known_error": "In our tests on 28 metals, its plasma frequencies missed the measured ones by 13% in the median and were mostly too high, most of all in the magnets Fe and FeSn, at 1.7 and 2.6 times the measured."}, "notes": ["BoltzTraP2 interpolated the bands from 1572 irreducible k-points. The sums over the Fermi surface are at 300 K, without spin–orbit coupling. The plasma frequency is Drude's, unscreened. All electrons are taken to have one mean free path λ, which isn't calculated. Correlations that make electrons heavier are left out."], "structure": {"cell": {"a": 8.904, "c": 12.961}, "sites": [["Y", "6c", 0, 0, 0.337], ["Zn", "9d", 0.5, 0, 0.5], ["Zn", "18f", 0.299, 0, 0], ["Zn", "18h", 0.1619, 0.8381, 0.487], ["Al", "6c", 0, 0, 0.1001]], "relaxed_in": "r²SCAN", "starting_structure": "a calculated one from the Alexandria database"}, "values": {"plasma_frequency_eV": 4.17, "rms_fermi_velocity_1e5_m_per_s": 7.57, "resistivity_times_mean_free_path_1e-16_ohm_m2": 22.7, "lowest_plasma_frequency_eV": 3.96, "highest_plasma_frequency_eV": 4.55, "resistivity_times_mean_free_path_along_best_axis_1e-16_ohm_m2": 19.8, "resistivity_times_mean_free_path_along_worst_axis_1e-16_ohm_m2": 24.4}, "ground_state": {"method": "r²SCAN", "program": "dft", "energy_above_hull_meV_per_atom": 2, "magnetic_order": "none"}, "notes_on_the_results": {"notes": ["The plasma frequency is 3.96 eV in the ab plane and 4.55 along c, with a root mean square of 4.17. On their own k-mesh, these sums have 0.18 states per eV and atom at the Fermi level.", "The resistivity times λ is 24.4 × 10⁻¹⁶ Ω m² in the ab plane and 19.8 along c, with a harmonic mean of 22.7."]}, "run_times": {"this_property": ["r²SCAN single point with band energies, 9 runs (19 atoms, 175 k-points): from 11 s (bands at 44 k-points) to 75 s (bands at 1,572 k-points) on 16 vCPUs (AMD EPYC), summing to 5.7 min.", "BoltzTraP2, band interpolation and Boltzmann transport, 5 runs (19 atoms, 4 bands): from 5 s (44 irreducible k-points) to 18 s (1,572 irreducible k-points) on 4 vCPUs (Intel Xeon), summing to 40 s.", "Together these used 94 vCPU-minutes."]}}